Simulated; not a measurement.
{"formula": "YVO4", "space_group": "I4_1/a", "property": "point defect", "of": {"defect": "Mg on Y's site"}, "method": {"name": "r²SCAN supercell at one k-point, searched from several starting structures in PBEsol, corrected for its size, and set against HSE06's band edges", "program": "VASP 6.6.1, with our DFT code for the band edges and the permittivity, and pydefect 0.10.1 for the correction", "known_error": "Twenty-four acceptors' levels were 0.26 eV from measured ones on average, and mostly too deep, and localised holes were up to 0.8 eV too deep; formation energies were 0.5 eV off for Schottky and Frenkel pairs, nearly all in halides, and a like calculation of neutral oxygen vacancies was 0.8 eV off."}, "notes": ["Charges from +1 to −1 were calculated, in a supercell of 60 atoms whose images lie 9.7 Å apart. There, at one mean-value k-point, away from Γ, VASP relaxed eight defect structures with PBEsol, and then, with r²SCAN, the best at each charge that the defect held. A relaxation stops, often at its first step in the second functional, once it is predicted to gain under 4 meV more in the first or 8 meV in the second, and that gain is counted. One that runs out of steps may have up to 50 meV left. The size correction (after Kumagai and Oba) uses a static permittivity of 12.0 to 17.4 by axis.", "Only the nearest neighbours are listed, so longer bonds may be left out. In such a compound of V, HSE06's gap may be too wide as well as too narrow, and the levels' depths err with it. The edges' error also passes into the formation energies of charged states, and of those with a shallow or localised carrier.", "The remaining notes are on the crystal's structure and ground state.", "A real form can lie above another if it is made at high pressure or temperature. DFT can also misrank two forms, as r²SCAN puts rutile above anatase, and hcp Co above bcc.", "In our tests on thirteen oxides of pentavalent V, the gap in r²SCAN was from 13% narrower than the measured one to 30% wider, and more often wider."], "caution": "Some of these results are doubtful; see the notes after them.", "values": {"host_band_gap_eV": 4.4, "stable_charges": [0, -1], "further_charges_may_be_stable": true, "transition_levels": [{"charges": "0/-1", "above_valence_band_eV": 0.75, "below_conduction_band_eV": 3.65, "kind": "hole localised at the defect"}], "formation_energy_with_fermi_level_at_valence_band_top_eV": {"+1": 2.99, "0": 2.69, "-1": 3.44}, "formation_energy_with_fermi_level_in_mid_gap_eV": 1.24, "growth_for_these_energies": {"favours_the_defect": "most", "chemical_potentials_from_elements_at_0_K_eV": {"Mg": -5.2, "Y": -8.97}, "in_equilibrium_with": ["O₂ gas at 1000 K and 1 bar", "solid Mg₂V₂O₇ from the Materials Project"]}, "unpaired_electrons": {"0": 1, "-1": 0}, "capture_of_a_carrier": {"charge_before": 0, "captures": "electron", "zero_phonon_line_eV": 3.65, "relaxation_energy_eV": 0.97, "mean_phonon_energy_meV": 70, "huang_rhys_factor": 13.8, "classical_barrier_to_nonradiative_capture_eV": 1.85, "emission_peak_if_radiative_eV": 2.68, "emission_width_at_300_K_eV": 0.66}}, "structure": {"origin_choice": 2, "cell": {"a": 5.028, "c": 11.203}, "sites": [["Y", "4a", 0, 0.25, 0.125], ["V", "4b", 0, 0.25, 0.625], ["O", "16f", 0.1446, 0.0034, 0.2946]], "relaxed_in": "r²SCAN", "starting_structure": "a calculated one from the Materials Project"}, "ground_state": {"method": "r²SCAN", "program": "our DFT code", "energy_above_hull_meV_per_atom": 24, "magnetic_order": "none"}, "notes_on_the_results": {"notes": ["Aligned by the mean electrostatic potential, HSE06's valence-band top lies 0.71 eV below r²SCAN's, and its conduction-band bottom 0.56 eV above r²SCAN's, whose gap is 3.14 eV with the supercell's settings. Unless it is said below, a deep level stays put while those edges move, so its depth changes by that edge's shift.", "At the level (0/−1) the hole is localised on a single O (one with 1 Mg, 1 V and 1 Y neighbours). Its energy is taken from the orbital that it empties, in the distorted cell with that orbital filled, since r²SCAN would spread it out, and moves with the valence-band top from r²SCAN to HSE06. It isn't known whether the defect can turn positive, since no starting structure put a second hole into the first one's distortion.", "At a charge of −1, it has 8 O at 2.29 to 2.39 Å, where Y had 8 O at 2.35 to 2.38 Å. At a charge of 0 the defect has the localised hole. 56% of its orbital is on one O, with 20% in all on two more O nearby. The first O's bond to V, of 1.72 Å, lengthens by 0.14 Å, its bond to Mg, of 2.29 Å, lengthens by 0.02 Å, and its bond to Y, of 2.37 Å, lengthens by 0.06 Å.", "At a charge of +1 it or the atoms near it can rearrange, but the best such structure that was found misses being stable by 0.30 eV where it comes nearest: it has 6 O at 1.97 to 2.51 Å, where Y had 8 O at 2.35 to 2.38 Å (of which 2 O are now 2.82 to 3.01 Å away), and lies 0.5 Å off the site, and one O atom has moved 1.6 Å off its site.", "At a charge of 0 the defect can capture an electron from the conduction-band bottom, which frees 3.65 eV. The atoms then move, by 2.4 amu^½ Å in mass-weighted distance, and give 0.97 eV to phonons, so the emission peaks at 2.68 eV. Of that relaxation, 0.31 eV is the correction for the cell's size, mostly for the ions' polarisation beyond it. The motion and its forces are only those within the cell. By the forces that set off that motion, the phonons' mean energy is 70 meV, and so the Huang–Rhys factor is 14. That makes the band 0.61 eV wide at half its height in the cold, and 0.66 eV at 300 K. The two states' parabolas cross 1.8 eV up, which is the classical barrier to capture without light. Any error in HSE06's gap passes into these energies. Stiff modes rule the phonons' mean energy, so the Huang–Rhys factor is a lower bound. The electron is taken from its band's edge, though by this method it first traps itself in this crystal, by 0.64 eV, which would lower the zero-phonon line by as much. In our tests in GaN, this method's emission peaks were 0.15 to 0.9 eV too low.", "By this method a hole also traps itself in the perfect crystal, by 0.31 eV, so no more than the rest of its depth binds it to the defect.", "O₂ is taken as no richer than at 1000 K and 1 bar, and all else is at 0 K. With the Fermi level less than 0.96 eV below the conduction-band bottom its energy is below zero, so it would form until it had pushed the Fermi level back.", "The remaining notes are on the crystal's structure and ground state.", "The crystal lies 24 meV per atom above another structure of this formula, a measured one (COD 9009764) in space group I4_1/amd."]}, "run_times": {"this_property": ["Our DFT code, r²SCAN single point (12 atoms, 75 k-points): 4 s on 4 vCPUs (Intel Xeon 6975P-C).", "Our DFT code, HSE06 single point with band energies (12 atoms, 32 k-points, bands at 2 k-points): 19 s on 16 vCPUs (Intel Xeon).", "Our DFT code, r²SCAN single point with band energies (12 atoms, 128 k-points, bands at 4 k-points): 6 s on 4 vCPUs (AMD EPYC).", "Our DFT code, r²SCAN DFPT Γ-point phonons, permittivity and Born charges with their ground state (12 atoms, 75 k-points, further k-points of its own for the field's response): 27 s on 4 vCPUs (Intel Xeon 6975P-C).", "pydefect, finite-size charge corrections, 14 runs: 2 to 3 s each on 4 vCPUs (AMD EPYC), summing to 34 s.", "Its runs, timed or not, include those on the perfect crystal, and any on an element, but not those behind its hull of competing phases."]}}